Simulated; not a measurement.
{"formula": "K4NaI5", "space_group": "R-3m", "property": "band gap under pressure", "method": {"name": "r²SCAN+rVV10, from cells of slightly less and more volume with the shape and atoms relaxed, at 0 K", "program": "dft", "known_error": "In our tests of r²SCAN on nine mostly stiff crystals without moments, the gap's dE/d ln V was on average 1.0 eV from the measured one and its dE/dP 7 meV per GPa, though a soft crystal's error per GPa can be many times that."}, "notes": ["The slopes leave out spin–orbit coupling, which can change them.", "The remaining notes are on the crystal's structure and ground state.", "The gap of a halide in r²SCAN+rVV10 is typically 25 to 35% too narrow, by our tests.", "With spin–orbit coupling a gap in r²SCAN+rVV10 is usually too narrow, so it needn't be nearer the real one than the gap without."], "values": {"gap_slope_with_pressure_meV_per_GPa": 191, "gap_slope_with_log_volume_eV": -2.84, "least_direct_gap_slope_with_log_volume_eV": -2.84, "hydrostatic_bulk_modulus_GPa": 14.8}, "structure": {"cell": {"a": 4.851, "c": 60.073}, "sites": [["K", "6c", 0, 0, 0.2012], ["K", "6c", 0, 0, 0.3965], ["Na", "3a", 0, 0, 0], ["I", "3b", 0, 0, 0.5], ["I", "6c", 0, 0, 0.0977], ["I", "6c", 0, 0, 0.3047]], "relaxed_in": "r²SCAN+rVV10", "starting_structure": "a calculated one from the Alexandria database"}, "ground_state": {"method": "r²SCAN+rVV10", "program": "dft", "energy_above_hull_meV_per_atom": 6, "band_gap_eV": 4.49, "band_gap_with_spin_orbit_eV": 4.18, "magnetic_order": "none"}, "notes_on_the_results": {"notes": ["With 2% less and more volume (steps of 0.02 in ln V), and the shape and atoms relaxed, the pressure changes by +0.31 and −0.28 GPa, which is a bulk modulus of 14.8 GPa. Each 1% of volume changes a by 0.36% and c by 0.29%.", "The r²SCAN+rVV10 gap changes by +58 meV when squeezed and by −56 meV when stretched, so dE/d ln V is −2.84 eV and dE/dP is 191.4 meV per GPa.", "The gap stays direct, so the least direct gap has nearly the same slope."]}, "run_times": {"this_property": ["r²SCAN+rVV10 relaxation in a fixed cell, 5 runs (10 atoms, 121 k-points): from 6 s to 26 s (both of those: 1 step) on 16 vCPUs (Intel Xeon), summing to 63 s.", "r²SCAN+rVV10 single point with band energies, 3 runs (10 atoms, 25 k-points): from 8 s (bands at 15 k-points) to 12 s (bands at 16 k-points) on 4 vCPUs (Intel Xeon), summing to 28 s.", "Together these used 19 vCPU-minutes."]}}